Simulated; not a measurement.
{"formula": "CuSeO4·5H2O", "space_group": "P-1", "property": "band gap and magnetic moments under pressure", "method": {"name": "r²SCAN+rVV10, from cells of slightly less and more volume with the shape and atoms relaxed, at 0 K", "program": "dft", "known_error": "In our tests of r²SCAN on nine mostly stiff crystals without moments, the gap's dE/d ln V was on average 1.0 eV from the measured one and its dE/dP 7 meV per GPa, though a soft crystal's error per GPa can be many times that, and those tests say nothing of a magnet's slopes."}, "notes": ["Its molecules, chains or layers are only weakly bound to one another, so the modulus, and any slope per GPa, is rough.", "The remaining notes are on the crystal's structure and ground state.", "Without a U, the gap in r²SCAN+rVV10 of a compound with moments on an open d shell can be several times too narrow.", "r²SCAN+rVV10 can choose the wrong magnetic order, or give one to a crystal that really has none."], "caution": "Some of these results are doubtful; see the notes after them.", "values": {"gap_slope_with_pressure_meV_per_GPa": null, "gap_slope_with_log_volume_eV": null, "least_direct_gap_slope_with_log_volume_eV": null, "log_moment_slope_with_log_volume": 0.01, "hydrostatic_bulk_modulus_GPa": 36.4}, "structure": {"cell": {"a": 6.063, "b": 6.101, "c": 10.633, "alpha": 77.19, "beta": 82, "gamma": 72.91}, "sites": [["Cu", "1a", 0, 0, 0], ["Cu", "1g", 0, 0.5, 0.5], ["H", "2i", 0.0762, 0.1883, 0.7041], ["H", "2i", 0.1281, 0.3024, 0.0851], ["H", "2i", 0.1475, 0.6377, 0.8886], ["H", "2i", 0.2279, 0.6067, 0.6477], ["H", "2i", 0.2273, 0.7802, 0.5116], ["H", "2i", 0.32, 0.1863, 0.8689], ["H", "2i", 0.3044, 0.9073, 0.3071], ["H", "2i", 0.3209, 0.177, 0.6245], ["H", "2i", 0.3412, 0.0871, 0.3805], ["H", "2i", 0.4182, 0.9032, 0.8891], ["Se", "2i", 0.3879, 0.5072, 0.2147], ["O", "2i", 0.0125, 0.727, 0.9366], ["O", "2i", 0.153, 0.2101, 0.6172], ["O", "2i", 0.1336, 0.6925, 0.5753], ["O", "2i", 0.2097, 0.7713, 0.1838], ["O", "2i", 0.2786, 0.0372, 0.889], ["O", "2i", 0.3346, 0.3821, 0.3648], ["O", "2i", 0.3439, 0.4657, 0.8004], ["O", "2i", 0.3729, 0.3437, 0.1134], ["O", "2i", 0.3762, 0.9187, 0.3813]], "relaxed_in": "r²SCAN+rVV10", "starting_structure": "a measured one from the Crystallography Open Database"}, "ground_state": {"method": "r²SCAN+rVV10", "program": "dft", "energy_above_hull_meV_per_atom": 0, "band_gap_eV": 1.62, "magnetic_order": "ferromagnetic", "kind_of_order_is_decided_in_this_method": false}, "notes_on_the_results": {"notes": ["With 2% less and more volume (steps of 0.02 in ln V), and the shape and atoms relaxed, in the same magnetic order, the pressure changes by +0.77 and −0.68 GPa, which is a bulk modulus of 36.4 GPa. Each 1% of volume changes a by 0.14%, b by 0.25% and c by 0.60%, and the angles too.", "The r²SCAN+rVV10 gap changes by −15 meV when squeezed and by −21 meV when stretched. Those make no single slope. The squeezed side alone gives a dE/d ln V of 0.74 eV and the stretched side −1.03, and neither counts as a result.", "The least direct gap changes by −18 meV when squeezed and by −5 meV when stretched. Those make no single slope. The squeezed side alone gives a dE/d ln V of 0.90 eV and the stretched side −0.25, and neither counts as a result.", "The integral of the spin density's size, which is 0.05 μB per atom, changes by −0.03% when squeezed and by +0.03% when stretched, so d ln m/d ln V is 0.01. The net moment doesn't change.", "The remaining notes are on the crystal's structure and ground state.", "The magnetic order is undecided, since the lowest states are too close to rank with confidence."]}, "run_times": {"this_property": ["r²SCAN+rVV10 relaxation in a fixed cell, 11 runs (42 atoms, 108 k-points, spin-polarised): from 33 s (1 step) to 2.2 min (6 steps) on 16 vCPUs (AMD EPYC), summing to 16 min.", "r²SCAN+rVV10 single point with band energies, 3 runs (42 atoms, 108 k-points, spin-polarised): from 39 s (bands at 56 k-points) to 46 s (bands at 62 k-points) on 16 vCPUs (AMD EPYC), summing to 2.1 min.", "Together these used 4.8 vCPU-hours."]}}